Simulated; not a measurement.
{"formula": "La2FeSn4", "space_group": "Amm2", "property": "relaxed structure and formation energy", "method": {"name": "r²SCAN", "program": "dft", "known_error": "On magnetic metals in our tests, it missed measured formation enthalpies by 0.08 eV per atom and volumes by 2% on average. Its competing phases and elements may have used any of our builds. Put on one zero, their energies agreed within 0.13 meV per atom in nine of ten, but about one magnetic run in fifty ended in another state."}, "notes": ["A learned potential took the relaxation's first steps, and DFT finished it. No distortion of lower symmetry was looked for, except any that an order of spins or orbitals brings, so the crystal may be unstable against one.", "The values with spin–orbit coupling rest on a further run, with no atom moved and the spins started along c. All the others leave it out.", "The hull is built from a list of measured and predicted phases of these elements, in the same method. Most of those were relaxed by a learned potential and then loosely by DFT, which in a few left the potential's cell as it was.", "In our tests the cohesive energies of 22 transition metals missed by 0.4 eV per atom on average, and a compound carries its elements' errors in proportion.", "The states at the Fermi level are averaged over about 0.1 eV.", "A label such as La1 counts that element's sites, in the structure's order.", "The formation energy is relative to double hcp La, ferromagnetic bcc Fe and grey Sn.", "Our list of phases has no other structure of this formula, so none was compared.", "The relaxed crystal is itself among the listed phases, one from the Materials Project.", "r²SCAN puts the magnetic metals Cr, Fe and Co too low in energy beside many of their compounds, so one that has been made can seem unstable, most of all where that element is among its competing phases. In our tests, the formation energies of CoSb, Co₂P, Zr₂Co, HfCo₂, FeGe, FeSi and Cr₃Si lay about 0.1 to 0.2 eV per atom above measured ones, but those of Pt's alloys with Cr or Fe (CrPt₃, FePt, FePt₃ and Fe₃Pt) lay about as far below. r²SCAN puts grey tin, the reference for Sn, about 0.1 eV per atom too far below white tin, the metal (against the real difference in Mehl et al., arXiv:2010.07168). So a metal's formation energy can be about 0.1 eV too high for each Sn atom, as our fit to measured intermetallics also finds, with a wide scatter. That changes its energy above the hull only where elemental Sn is a competing phase.", "r²SCAN can give a metal moments that are too large, or that the real one lacks, and can choose the wrong order."], "values": {"formation_energy_eV_per_atom": -0.575, "energy_above_hull_meV_per_atom": 47, "cohesive_energy_eV_per_atom": 4.23, "band_gap_eV": 0.0, "states_at_fermi_level_per_eV_per_atom": 0.44, "unenhanced_sommerfeld_coefficient_mJ_per_K2_per_mol_of_atoms": 1.05, "density_g_per_cm3": 7.08, "volume_Å3_per_atom": 27.08, "magnetic_order": "antiferromagnetic", "kind_of_order_is_decided_in_this_method": true, "net_moment_μB_per_formula_unit": 0.0, "formation_energy_with_spin_orbit_eV_per_atom": -0.578, "band_gap_with_spin_orbit_eV": 0.0, "states_at_fermi_level_with_spin_orbit_per_eV_per_atom": 0.45, "dimensions_of_bonding": 3, "is_polar": true, "nearest_neighbours_Å": {"Fe–Sn": 2.56, "Sn–Sn": 2.97, "La–Sn": 3.35}, "neighbours": {"La1": "10 Sn (4 at 3.35, 4 at 3.38 and 2 at 3.56 Å) and 1 Fe at 3.54 Å", "La2": "10 Sn (4 at 3.43, 4 at 3.56 and 2 at 3.70 Å) and 4 Fe at 3.64 Å", "Fe": "5 Sn (2 at 2.56, 1 at 2.58 and 2 at 2.60 Å) and 5 La (1 at 3.54 and 4 at 3.64 Å)", "Sn1 and Sn4": "2 Fe at 2.56 to 2.60 Å (128 to 129° apart), 4 Sn at 3.28 Å and 4 La at 3.35 to 3.56 Å", "Sn2": "1 Fe at 2.58 Å, 2 Sn at 2.97 Å and 6 La (4 at 3.43 and 2 at 3.56 Å)", "Sn3": "2 Sn at 2.97 Å (102° apart) and 6 La (4 at 3.38 and 2 at 3.70 Å)"}, "lowest_mixture_of_other_formulas": [{"formula": "La3Sn5", "space_group": "Fdd2", "share_of_atoms": 0.457, "formation_energy_eV_per_atom": -0.801, "structure_is_by_analogy": true}, {"formula": "La2Sn5", "space_group": "Cmmm", "share_of_atoms": 0.4, "formation_energy_eV_per_atom": -0.641, "structure_is_from": "the Materials Project"}, {"formula": "Fe", "share_of_atoms": 0.143}], "energy_above_that_mixture_meV_per_atom": 47}, "structure": {"cell": {"a": 4.614, "b": 4.668, "c": 17.598}, "sites": [["La", "2a", 0, 0, 0], ["La", "2b", 0.5, 0, 0.2095], ["Fe", "2a", 0, 0, 0.7991], ["Sn", "2a", 0, 0, 0.3638], ["Sn", "2a", 0, 0, 0.6527], ["Sn", "2b", 0.5, 0, 0.5463], ["Sn", "2b", 0.5, 0, 0.8619]], "relaxed_in": "r²SCAN", "before_relaxation": {"source": "a calculated one from the Materials Project", "space_group": "Amm2", "cell": {"a": 4.668, "b": 4.692, "c": 17.275}, "sites": [["La", "2a", 0, 0, 0], ["La", "2b", 0.5, 0, 0.2069], ["Fe", "2a", 0, 0, 0.8023], ["Sn", "2a", 0, 0, 0.3602], ["Sn", "2a", 0, 0, 0.6552], ["Sn", "2b", 0.5, 0, 0.5436], ["Sn", "2b", 0.5, 0, 0.8571]]}}, "run_times": {"relaxation_and_ground_state": ["The learned potential PET-OMat, first guess at the structure, which DFT may not use (7 atoms): 10 s on 4 vCPUs (AMD EPYC).", "r²SCAN single point, 5 runs (7 atoms): from 17 s (280 k-points, light settings) to 32 s (270 k-points, spin-polarised, light settings) on 4 vCPUs (AMD EPYC), summing to 2.2 min.", "r²SCAN single point, 12 runs (spin-polarised): from 9 s (14 atoms, 144 k-points, light settings) to 53 s (14 atoms, 288 k-points) on 16 vCPUs (AMD EPYC), summing to 5.2 min.", "r²SCAN relaxation, 2 runs (spin-polarised): 25 s (7 atoms, 224 k-points, 6 steps) and 65 s (14 atoms, 100 k-points, 5 steps) on 16 vCPUs (AMD EPYC).", "r²SCAN single point with band energies (14 atoms, 288 k-points, bands at 184 k-points, spin-polarised): 93 s on 16 vCPUs (AMD EPYC).", "r²SCAN single point with density of states (14 atoms, 48 k-points, 384-point k-mesh for the density of states, spin-polarised): 41 s on 16 vCPUs (AMD EPYC).", "r²SCAN+SOC single point with density of states (14 atoms, 48 k-points, 384-point k-mesh for the density of states): 2.2 min on 16 vCPUs (AMD EPYC).", "Together these used 3.1 vCPU-hours."]}}